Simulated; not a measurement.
{"formula": "CuInS2", "space_group": "P-4m2", "property": "point defect", "of": {"defect": "Mg on In's site"}, "method": {"name": "HSE06 supercell at one k-point, with the atoms relaxed from where r²SCAN left them after a search in PBEsol, and corrected for its size, with r²SCAN's changes of energy in a larger supercell of 96 atoms", "program": "VASP 6.6.1, with our DFT code for the band gap and the permittivities, our DFT code for the step to the valence-band top and the gap's change on relaxing, and pydefect 0.10.1 for the correction", "known_error": "Only two deep acceptors' levels were checked, which were 0.06 and 0.13 eV deeper than measured; those tests had no larger supercell and no relaxation in the hybrid. Any check of this hybrid's levels against measurement, here or in the notes, used r²SCAN's step from the supercell's highest filled level to the valence-band top. None was repeated with the hybrid's own step, which is used here. That step is calculated in our DFT code, and is taken to be the same in VASP."}, "notes": ["Only the nearest neighbours are listed, so longer bonds may be left out.", "The remaining notes are on the crystal's structure and ground state.", "r²SCAN puts Cu's and Ag's filled d levels too high, so such a compound's gap is typically 0.6 to 1.1 eV too narrow, and can close."], "caution": "Some of these results are doubtful; see the notes after them.", "structure": {"cell": {"a": 3.932, "c": 5.49}, "sites": [["Cu", "1a", 0, 0, 0], ["In", "1c", 0.5, 0.5, 0.5], ["S", "2g", 0, 0.5, 0.2222]], "relaxed_in": "r²SCAN", "starting_structure": "a calculated one from the Open Quantum Materials Database"}, "values": {"host_band_gap_eV": 1.23, "stable_charges": [0, -1], "transition_levels": [{"charges": "0/-1", "above_valence_band_eV": null, "below_conduction_band_eV": null}]}, "ground_state": {"method": "r²SCAN", "program": "our DFT code", "energy_above_hull_meV_per_atom": 0, "magnetic_order": "none"}, "notes_on_the_results": {"notes": ["Charges from +1 to −1 were calculated, in a supercell of 48 atoms whose images lie 10.4 Å apart. There, at one mean-value k-point, away from Γ, VASP relaxed eleven defect structures with PBEsol, and then, with r²SCAN, the best at each charge that the defect held. A relaxation stops, often at its first step in the second functional, once it is predicted to gain under 4 meV more in the first or 8 meV in the second, and that gain is counted. One that runs out of steps may have up to 50 meV left. The size correction (after Kumagai and Oba) uses a static permittivity of 11.7 to 12.3 by axis. Across a direct gap of only 0.32 eV that permittivity may be too large, and so the correction too small.", "VASP then relaxed the perfect cell and three of the defect's structures in HSE06, on the same lattice. The perfect cell's atoms moved by up to 0.03 Å, which gained 0.12 eV, and the defect's structures were given the same moves beforehand. The valence-band top is the perfect cell's highest level, moved by HSE06's own step from its k-point to the true top. The gap of 1.23 eV is HSE06's by our DFT code on r²SCAN's structure, plus the 0.11 eV by which relaxing widened it in the crystal's own cell. The step from the perfect cell's highest filled level to the valence-band top is 0.12 eV, by two HSE06 runs in our DFT code: the relaxed perfect supercell at its one k-point, and the crystal's own cell on a k-mesh, with its atoms given that part of the supercell's moves which keeps the crystal's symmetry. Having only one k-point shifts that level, usually downwards through the exact exchange, and counting the step from it cancels that error.", "A carrier is widely spread in the hybrid. In so small a cell its exchange with itself and the size correction then make its level too deep, so that isn't settled. In our tests such acceptors came out 0.15 to 0.35 eV deeper than measured.", "With r²SCAN, VASP also relaxed the states that are stable or nearly so in a larger supercell, of 96 atoms whose images lie 13.5 Å apart, and corrected them likewise. That changed their energies by −0.01 eV at −1. HSE06 wasn't run in that cell, and its energies at those charges are given the same changes.", "As the Fermi level rises through the gap, the defect's charge goes from 0 to −1. (0/−1) isn't settled, and came out 0.21 eV above the valence-band top and 1.02 eV below the conduction-band bottom. No positive state was found to be stable in the gap.", "Counting from the valence-band top, the study from r²SCAN's energies, in HSE06's gap of 1.12 eV on r²SCAN's structure, has (0/−1) shallow, about 0.06 eV from the valence-band top by a hydrogen-like model.", "At a charge of −1, it has 4 S at 2.43 Å, where In had 4 S at 2.47 Å. At a charge of 0, with one unpaired electron, it has 4 S at 2.44 Å, where In had 4 S at 2.47 Å.", "The defect's own relaxation in HSE06 gained 0.02 eV at +1, 0.02 eV at 0 and 0.01 eV at −1. At a charge of 0 a carrier has a wide orbital, which in so small a cell gains up to 0.13 eV too much by exchange with itself, so it may be bound that much less.", "The following capture's numbers are only for information, and aren't settled, since its level isn't. At a charge of 0 the defect can capture an electron from the conduction-band bottom, which frees 1.02 eV. The atoms then move, by 0.4 amu^½ Å in mass-weighted distance, and give 0.05 eV to phonons, so the emission peaks at 0.97 eV. Of that relaxation, 0.04 eV is the correction for the cell's size, mostly for the ions' polarisation beyond it. The motion and its forces are only those within the cell. They relax too little within the cell for the phonons' energy to be told from noise, but by a classical estimate the band is 0.12 eV wide at half its height at 300 K. The two states' parabolas cross 4.7 eV up, which is the classical barrier to capture without light. Any error in HSE06's gap passes into these energies.", "Another form of this crystal is 1 meV per atom lower, so this one may be unstable to a distortion that this supercell can't hold."]}, "run_times": {"this_property": ["Our DFT code, r²SCAN single point (4 atoms, 96 k-points): 11 s on 4 vCPUs (AMD EPYC 7R43).", "Our DFT code, HSE06 single point with band energies (4 atoms, 245 k-points, bands at 4 k-points): 37 s on 16 vCPUs (AMD EPYC).", "Our DFT code, r²SCAN single point with band energies (4 atoms, 216 k-points, bands at 4 k-points): 7 s on 4 vCPUs (AMD EPYC).", "Our DFT code, r²SCAN DFPT Γ-point phonons, permittivity and Born charges with their ground state (4 atoms, 490 k-points, 5,415-point k-mesh for the density and further k-points of its own for the field's response): 2.0 min on 4 vCPUs (Intel Xeon Platinum 8488C).", "pydefect, finite-size charge corrections, 15 runs: 2 to 4 s each on 4 vCPUs, summing to 37 s.", "Our DFT code, HSE06 single point of the perfect supercell for the step to the valence-band top (48 atoms, 1 k-point): 19 s on 16 vCPUs (Intel Xeon).", "Our DFT code, HSE06 single point with band edges, on the relaxed atoms, for the step to the valence-band top (4 atoms, 245 k-points): 13 s on 16 vCPUs (Intel Xeon).", "Our DFT code, HSE06 single point with band edges for the step to the valence-band top (4 atoms, 245 k-points): 5 s on 16 vCPUs (Intel Xeon).", "Its runs, timed or not, include those on the perfect crystal, and the semilocal search for the defect's structures."]}}